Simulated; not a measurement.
{"material": "amorphous C₇₅B₂₀Si₅ at 2.945 g/cm³", "nominal_atomic_percent": {"B": 20.0, "C": 75.0, "Si": 5.0}, "how_its_cells_were_made": "Learned potentials (NEPs) cooled 6 melts of about 100 atoms (starting temperature 4700 to 5000 K) at 11 to 170 K/ps, at the stated density. Of several coolings of each, the amorphous one of lowest energy was annealed by the learned potential PET-MAD. The amorphous ones were 4 from NEP89. VASP, in r²SCAN+rVV10 without spin, then relaxed each glass's atoms at 0 K. Springs hindered gas molecules from forming while it was hot. The density is an input. So fast a quench leaves far more dangling bonds than a real film has, and the composition may really crystallise or unmix.", "cell": "Number 3 of 4. One cell's values scatter about the glass's.", "atoms_in_the_cell": {"B": 20, "C": 75, "Si": 5}, "structure": {"method": "A learned potential's quench, last relaxed in r²SCAN+rVV10 by our DFT code.", "cubic_cell_side_angstrom": 8.917, "positions_angstrom": {"B": [[3.65, 8.15, 1.06], [0.05, 8.58, 3.9], [3.59, 3.9, 3.68], [8.11, 0.03, 8.09], [4.1, 1.42, 5.93], [2.1, 6.66, 8.29], [7.92, 2.22, 3.51], [8.47, 6.22, 7.35], [3.32, 5.31, 1.17], [0.29, 6.7, 5.81], [2.21, 6.37, 2.26], [7.16, 3.76, 1.64], [1.35, 3.71, 1.35], [0.52, 2.51, 7.49], [2.62, 2.38, 6.41], [7.09, 2.17, 8.54], [1.56, 8.59, 7.4], [4.0, 6.27, 4.23], [5.36, 1.2, 4.43], [5.93, 8.64, 6.59]], "C": [[5.83, 5.92, 5.89], [2.67, 1.14, 5.46], [4.59, 3.24, 8.56], [2.38, 8.7, 5.97], [8.19, 5.67, 5.45], [3.92, 0.54, 3.51], [3.65, 5.59, 6.6], [5.05, 7.22, 3.54], [7.02, 3.47, 5.61], [8.32, 1.54, 2.12], [0.92, 4.4, 3.42], [8.34, 4.16, 5.34], [8.7, 8.83, 0.58], [2.53, 4.79, 6.74], [7.04, 6.65, 8.02], [4.52, 5.41, 5.44], [8.9, 1.14, 4.38], [6.95, 6.03, 0.55], [5.47, 2.05, 8.3], [4.39, 2.88, 6.03], [8.51, 3.85, 3.76], [6.75, 8.2, 7.91], [5.23, 7.88, 1.14], [3.45, 6.91, 7.34], [2.57, 7.02, 0.91], [2.6, 1.25, 4.0], [5.23, 3.09, 7.16], [1.83, 5.07, 8.01], [6.15, 2.39, 3.61], [7.52, 4.64, 2.87], [3.9, 8.06, 3.35], [3.39, 0.65, 0.39], [3.3, 2.01, 1.17], [5.6, 6.44, 1.22], [2.04, 2.42, 2.06], [7.72, 0.11, 1.78], [2.03, 3.83, 4.24], [1.03, 5.39, 2.43], [6.87, 6.03, 4.85], [5.25, 5.84, 2.77], [3.97, 4.96, 2.6], [6.38, 5.05, 3.7], [4.57, 6.15, 7.85], [6.59, 4.52, 0.37], [3.12, 2.99, 8.89], [4.56, 3.9, 4.94], [2.01, 0.69, 8.57], [0.71, 7.31, 7.33], [0.5, 3.77, 6.36], [5.77, 8.72, 0.04], [2.1, 2.15, 7.91], [2.41, 4.29, 0.36], [0.41, 4.84, 7.55], [8.61, 3.97, 8.41], [1.92, 3.83, 5.8], [0.97, 1.27, 2.1], [5.97, 3.69, 4.43], [5.2, 4.39, 0.23], [5.87, 6.21, 7.21], [0.99, 0.49, 0.81], [2.56, 2.66, 3.46], [7.85, 2.48, 1.07], [1.2, 0.77, 3.54], [4.6, 5.66, 0.36], [6.51, 3.69, 6.92], [3.5, 8.2, 6.71], [8.01, 7.9, 2.83], [6.37, 0.25, 5.24], [0.03, 3.37, 0.66], [2.8, 7.04, 3.59], [6.15, 0.2, 1.45], [4.72, 0.73, 8.38], [4.48, 0.29, 6.96], [8.23, 1.45, 7.48], [7.22, 3.78, 8.13]], "Si": [[8.26, 6.17, 2.02], [5.01, 1.63, 2.25], [7.75, 1.46, 5.72], [1.55, 7.68, 4.71], [6.69, 7.74, 4.11]]}}, "density": {"method": "It's an input.", "g_per_cm3": 2.94}, "pressure": {"method": "The static pressure at that density, in r²SCAN+rVV10 by our DFT code.", "known_error": "It was within 1.5 GPa of VASP's in 19 films. It depends on the quench, and isn't a prediction of a deposited film's stress.", "gpa": 6.9}, "thermal_conductivity": {"method": "Calculated by the harmonic theory of Allen and Feldman, in r²SCAN+rVV10 without spin, by our plane-wave PAW DFT code. That relaxed the cell's atoms again at its volume, to 0.003 eV/Å, and found its force constants by perturbation theory, at 500 eV and the k-point (¼, ¼, ¼). They were interpolated to 4×4×4 wavevectors. The long-ranged forces of the Born charges are left out in this cell, where the filled and empty levels at that k-point, which may be a defect's, lie within 0.5 eV, and the levels there are smeared by 0.05 eV. A mode's diffusivity sums its couplings to the others by the heat flux, and we gave that sum's delta function a Gaussian's standard deviation of 2.6 meV, which is four spacings of the lower half of the modes. The modes have Bose–Einstein statistics, and the structure is frozen at every temperature. Anharmonicity, the long free paths of sound waves, any electrons' heat and a film's interfaces are left out.", "known_error": "It failed its check, and can read far too low. For 17 films of silicon nitride, silicon and carbon at room temperature, it gave a median 0.7 of the measured value, and 0.4 to 1.0 for eight in ten. It told them apart no better than one constant does. Hydrogenated silicon came out at a third of the measured value, and a bulk diamond-like carbon at under a tenth. Three carbon films read 0.8 to 1.5 at room temperature, and 0.4 to 0.9 at 100 K.", "cautions": ["Some of these results are doubtful; see the notes after them."], "at_300_k_w_per_m_k": 1.81, "along_x_y_and_z_at_300_k_w_per_m_k": [1.98, 1.67, 1.78], "by_temperature_w_per_m_k": {"100 K": 0.435, "150 K": 0.82, "200 K": 1.2, "250 K": 1.53, "300 K": 1.81, "400 K": 2.21, "500 K": 2.47, "600 K": 2.64}, "notes_on_the_results": {"cautions": ["In this cell, halving or doubling the Gaussian changes the value at 300 K by 11%.", "In this cell, halving or doubling the Gaussian changes the value at 100 K by 35%."]}}, "notes_on_the_results": {"remarks": ["2 of the 6 melts ended with crystallites or stacked layers, and are left out."]}, "run_times": ["r²SCAN+rVV10 relaxation, perturbation theory and Allen–Feldman sums in our DFT code (100 atoms): 292 s on 16 vCPUs (AMD EPYC)."]}